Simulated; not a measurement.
{"formula": "Ba4FeRuO8", "space_group": "Cmmm", "property": "band gap and magnetic moments under pressure", "method": {"name": "r²SCAN+U (U = 2.5 eV on Fe), from cells of slightly less and more volume with the shape and atoms relaxed, at 0 K", "program": "dft", "known_error": "In our tests of r²SCAN on nine mostly stiff crystals without moments, the gap's dE/d ln V was on average 1.0 eV from the measured one and its dE/dP 7 meV per GPa, though a soft crystal's error per GPa can be many times that, and those tests say nothing of a magnet's slopes."}, "notes": ["The remaining notes are on the crystal's structure and ground state.", "r²SCAN+U can choose the wrong magnetic order, or give one to a crystal that really has none."], "caution": "Some of these results are doubtful; see the notes after them.", "values": {"gap_slope_with_pressure_meV_per_GPa": null, "gap_slope_with_log_volume_eV": null, "least_direct_gap_slope_with_log_volume_eV": null, "log_moment_slope_with_log_volume": 0.11, "hydrostatic_bulk_modulus_GPa": 108}, "structure": {"cell": {"a": 5.717, "b": 13.232, "c": 5.722}, "sites": [["Ba", "4i", 0, 0.3552, 0], ["Ba", "4j", 0, 0.1434, 0.5], ["Fe", "2a", 0, 0, 0], ["Ru", "2c", 0.5, 0, 0.5], ["O", "4i", 0, 0.1508, 0], ["O", "4j", 0, 0.3494, 0.5], ["O", "8o", 0.2566, 0, 0.258]], "relaxed_in": "r²SCAN+U (U = 2.5 eV on Fe)", "starting_structure": "a guess, made by putting other elements into another crystal's structure, and relaxing or resizing it with learned potentials"}, "ground_state": {"method": "r²SCAN+U", "program": "dft", "energy_above_hull_meV_per_atom": 0, "band_gap_eV": 1.28, "magnetic_order": "antiferromagnetic"}, "notes_on_the_results": {"notes": ["With 2% less and more volume (steps of 0.02 in ln V), and the shape and atoms relaxed, in the same magnetic order, the pressure changes by +2.28 and −2.02 GPa, which is a bulk modulus of 108 GPa. Each 1% of volume changes a by 0.34%, b by 0.33% and c by 0.34%.", "The r²SCAN+U gap changes by −34 meV when squeezed and by +17 meV when stretched. Those make no single slope. The squeezed side alone gives a dE/d ln V of 1.69 eV and the stretched side 0.86, and neither counts as a result.", "The least direct gap changes by −33 meV when squeezed and by +16 meV when stretched. Those make no single slope. The squeezed side alone gives a dE/d ln V of 1.63 eV and the stretched side 0.81, and neither counts as a result.", "The integral of the spin density's size, which is 0.55 μB per atom, changes by −0.24% when squeezed and by +0.21% when stretched, so d ln m/d ln V is 0.11.", "The remaining notes are on the crystal's structure and ground state.", "In its magnetic order, a distortion shifts atoms by up to 0.03 Å, which is averaged out in the structure that is given.", "The crystal has moments on Ru, which has no U, and in our tests on such compounds the gap in r²SCAN+U was typically a third of HSE06's.", "The ground state leaves out spin–orbit coupling, which is strong on Ru, and can change or remove the moments, and with them the order and any gap."]}, "run_times": {"this_property": ["r²SCAN+U relaxation in a fixed cell, 7 runs (28 atoms, 96 k-points, spin-polarised): from 80 s (2 steps) to 2.8 min (5 steps) on 16 vCPUs (AMD EPYC), summing to 15 min.", "r²SCAN+U single point with band energies, 3 runs (28 atoms, 96 k-points, spin-polarised): from 54 s (bands at 31 k-points) to 2.0 min (bands at 55 k-points) on 16 vCPUs (AMD EPYC), summing to 4.2 min.", "Together these used 5.1 vCPU-hours."]}}